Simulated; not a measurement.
{"formula": "NaTbSe2", "space_group": "R-3m", "property": "phonon spectrum", "method": {"name": "harmonic phonons by finite displacements in r²SCAN+rVV10", "program": "Our DFT code for the forces and phonopy 4.13 for the interpolation, with our own scripts for the force constants and sums", "known_error": "In our tests of r²SCAN on insulators without moments, the highest optical frequency at Γ, without any longitudinal shift, was typically 1.3% from the measured one (91 crystals) and the entropy at 298 K 1.2% (62), with nine in ten within about 6 and 4%, but one soft polar mode was 30% too low."}, "notes": ["The force constants are from frozen waves at 8 distinct wavevectors, on a superlattice that is at least 16 Å across.", "The LO–TO splitting is from Born charges and ε∞ found by perturbation theory in our DFT code with r²SCAN.", "The optical frequencies at Γ are without the shift of the longitudinal modes.", "The sums over the modes are given whether or not the crystal survives to each temperature, and leave out anharmonicity and thermal expansion.", "The sums also lack the part of the 4f electrons that are held in the core.", "An instability between the calculated wavevectors could be missed, as could a weak one to a uniform strain.", "The Debye temperature is that of a Debye spectrum with the same mean frequency, and can lie far from the usual one, which rests on the sound waves.", "The dispersion's lines are in the reciprocal axes of the conventional cell, and run from Γ up to the wave that doubles the primitive cell. A point with * is interpolated, which is least sure for the lowest branches, and can make a real mode imaginary. At ζ = 0 the longitudinal modes have their shift for that direction.", "Wavevectors q are in the reciprocal axes of the conventional cell.", "Our tests of these vibrations against measurement had no crystal with a partly filled 4f shell in the core.", "The remaining notes are on the crystal's structure and ground state.", "Tb is calculated as trivalent, with its 4f electrons held in the core, so their moment and levels are left out. Its PAW file is pslibrary's, regenerated with an added f projector that was set by agreement with VASP.", "The gap in r²SCAN+rVV10 is usually too narrow, but the 4f levels that are left out, above all Pr's and Tb's, can really lie inside a wide gap, and make the real one narrower still."], "values": {"has_imaginary_modes": false, "highest_frequency_cm-1": 224, "optical_frequencies_at_gamma_cm-1": [112, 112, 134, 134, 147, 147, 161, 169, 192], "highest_longitudinal_frequency_at_gamma_cm-1": 224, "frequencies_at_zone_boundary_cm-1": {"q = (0, 0, 3/2)": [36, 36, 58, 105, 105, 128, 128, 143, 154, 154, 206, 220], "q = (0, 1/2, 1)": [61, 70, 98, 117, 133, 134, 136, 154, 163, 171, 172, 188], "q = (1/2, 0, 1/2)": [69, 73, 111, 112, 135, 140, 143, 154, 155, 163, 171, 183]}, "dispersion_cm-1": {"(ζ, 0, 0)": {"ζ = 0": [0, 0, 0, 112, 119, 134, 134, 147, 161, 169, 192, 220], "ζ = 3/8*": [66, 68, 102, 111, 134, 138, 142, 146, 155, 167, 172, 197], "ζ = 3/4": [45, 52, 79, 115, 133, 134, 151, 154, 156, 167, 174, 185], "ζ = 9/8*": [42, 42, 57, 105, 116, 130, 140, 151, 153, 156, 195, 213], "ζ = 3/2": [61, 70, 98, 117, 133, 134, 136, 154, 163, 171, 172, 188]}, "(ζ, ζ, 0)": {"ζ = 0": [0, 0, 0, 112, 119, 134, 134, 147, 161, 169, 192, 220], "ζ = 1/6*": [52, 64, 89, 118, 124, 137, 144, 149, 159, 167, 171, 202], "ζ = 1/4": [65, 84, 97, 129, 132, 139, 146, 157, 158, 165, 170, 179], "ζ = 1/3*": [68, 99, 99, 129, 138, 139, 148, 152, 161, 163, 171, 173], "ζ = 1/2": [61, 70, 98, 117, 133, 134, 136, 154, 163, 171, 172, 188]}, "(0, 0, ζ)": {"ζ = 0": [0, 0, 0, 112, 112, 134, 134, 147, 147, 169, 192, 224], "ζ = 3/8*": [14, 14, 21, 111, 111, 134, 134, 148, 148, 164, 195, 224], "ζ = 3/4*": [25, 25, 39, 107, 107, 132, 132, 151, 151, 155, 201, 222], "ζ = 9/8*": [33, 33, 52, 105, 105, 129, 129, 147, 153, 153, 205, 221], "ζ = 3/2": [36, 36, 58, 105, 105, 128, 128, 143, 154, 154, 206, 220]}}, "density_of_states": {"bin_width_cm-1": 20, "percent_of_modes": [0, 1, 6, 9, 6, 9, 17, 24, 19, 6, 2, 0]}, "mean_frequency_cm-1": 132, "mean_frequency_by_element_cm-1": {"Na": 148, "Tb": 105, "Se": 137}, "debye_temperature_of_the_mean_frequency_K": 253, "widest_gap_cm-1": 0, "zero_point_energy_meV_per_atom": 24.5, "vibrational_free_energy_meV_per_atom": {"50 K": 24, "100 K": 19, "200 K": -4, "298 K": -39, "600 K": -188, "1000 K": -447}, "vibrational_entropy_J_per_K_mol_atoms": {"50 K": 4.6, "100 K": 14.3, "200 K": 29.0, "298 K": 38.4, "600 K": 55.5, "1000 K": 68.1}, "isochoric_heat_capacity_J_per_K_mol_atoms": {"50 K": 9.3, "100 K": 18.4, "200 K": 23.0, "298 K": 24.0, "600 K": 24.7, "1000 K": 24.9}, "isochoric_specific_heat_at_298_K_J_per_g_K": 0.283, "mean_on_site_force_constant_N_per_m": {"Na": 31, "Tb": 125, "Se": 93}, "rms_displacement_along_one_axis_at_298_K_Å": {"Na": 0.135, "Tb": 0.091, "Se": 0.093}, "rms_displacement_along_one_axis_at_0_K_Å": {"Na": 0.072, "Tb": 0.036, "Se": 0.042}, "rms_displacement_by_axis_at_298_K_Å": {"Na": {"c": 0.126, "perpendicular to c": 0.139}, "Tb": {"c": 0.104, "perpendicular to c": 0.084}, "Se": {"c": 0.096, "perpendicular to c": 0.091}}}, "structure": {"cell": {"a": 4.122, "c": 20.594}, "sites": [["Na", "3a", 0, 0, 0], ["Tb", "3b", 0, 0, 0.5], ["Se", "6c", 0, 0, 0.2446]], "relaxed_in": "r²SCAN+rVV10", "starting_structure": "a calculated one from the Materials Project"}, "ground_state": {"method": "r²SCAN+rVV10", "program": "our DFT code", "energy_above_hull_meV_per_atom": 0, "magnetic_order_without_4f_moments": "none"}, "notes_on_the_results": {"notes": ["The zone's boundary is listed only where a wave doubles the cell. The softest mode there has 59% of its kinetic energy on Tb and 41% on Se, and moves the atoms mostly perpendicular to c. Tb moves furthest.", "The spectrum has no gap wider than 6 cm⁻¹."]}, "run_times": {"this_property": ["Our DFT code, r²SCAN+rVV10 single point, 19 runs: from 10 s (4 atoms, 256 k-points) to 52 s (8 atoms, 128 k-points) on 4 vCPUs (AMD EPYC), summing to 10 min.", "Our DFT code, r²SCAN+rVV10 single point, 15 runs (16 atoms, 64 k-points): 19 to 35 s each on 16 vCPUs (AMD EPYC), summing to 6.7 min.", "Our DFT code, r²SCAN DFPT permittivity and Born charges with their ground state (4 atoms, 108 k-points, 864-point k-mesh for the field's response in a reduced basis, 1,176-point k-mesh for the sum of the electric susceptibility): 4.0 min on 4 vCPUs (AMD EPYC).", "phonopy, phonon spectrum and thermal properties from given force constants (4 atoms): 2 s on 4 vCPUs (AMD EPYC).", "phonopy, phonon density of states from given force constants (4 atoms): 1 s on 4 vCPUs (AMD EPYC).", "phonopy, phonon dispersion from given force constants (4 atoms): 2 s on 4 vCPUs (AMD EPYC).", "Together these used 2.7 vCPU-hours."]}}